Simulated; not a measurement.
{"formula": "TlVO2(SO4)·3H2O", "space_group": "P2_1", "property": "dielectric response", "method": {"name": "r²SCAN perturbation theory, at 0 K", "program": "dft", "known_error": "In our tests against measurements, in r²SCAN, electronic permittivities under 5, in transition metals' compounds, were typically 10% off (4 crystals), and static ones under 20 were 4% off (85, mostly measured at room temperature), but no tested crystal was molecular or hydrogen-bonded."}, "notes": ["Harmonic stretches of bonds to H lie several per cent above the real ones.", "Any group that turns in the real crystal, and would add to the static permittivity, is held here in one orientation.", "The indices and the reflectance, at normal incidence, hold well below the gap and above the vibrations, and the polarisability is by Clausius and Mossotti's relation. A single permittivity is a mean over directions, and the single index and the reflectance follow from the mean electronic permittivity. The principal indices are listed lowest first, and the birefringence is their spread.", "Tensors have x along a and y in the plane of a and b, and a Born tensor is that of the atom at its site's listed position, with a row for each direction of the field. An element's sites are numbered in the structure's order.", "The listed frequencies are harmonic, at Γ and transverse, with each degenerate set given once. Stability away from Γ wasn't calculated.", "The static permittivity is for a cell that keeps its shape, so it leaves out any part from a piezoelectric strain.", "The values leave out spin–orbit coupling.", "The remaining notes are on the crystal's structure and ground state.", "In our tests on thirteen oxides of pentavalent V, the gap in r²SCAN was from 13% narrower than the measured one to 30% wider, and more often wider."], "values": {"static_permittivity": 8.64, "electronic_permittivity": 3.0, "ionic_permittivity": 5.64, "refractive_index": 1.73, "principal_refractive_indices": [1.707, 1.723, 1.769], "birefringence": 0.063, "reflectance_below_the_gap": 0.072, "electronic_polarisability_Å3_per_formula_unit": 18.5, "static_permittivity_tensor": [[9.77, 0, -0.67], [0, 7.86, 0], [-0.67, 0, 8.3]], "electronic_permittivity_tensor": [[3.13, 0, -0.03], [0, 2.91, 0], [-0.03, 0, 2.97]], "born_charges_e": [{"site": "Tl", "mean": 1.77, "tensor": [[1.59, -0.06, -0.22], [-0.1, 1.83, 0.19], [-0.24, 0.21, 1.88]]}, {"site": "V", "mean": 3.95, "tensor": [[4.92, 0.03, 0.03], [-0.09, 3.22, -0.68], [-0.05, -0.39, 3.69]]}, {"site": "H1", "mean": 0.67, "tensor": [[0.71, 0.25, -0.26], [0.58, 0.67, -0.39], [-0.44, -0.34, 0.63]]}, {"site": "H2", "mean": 0.74, "tensor": [[1.08, 0.49, -0.16], [0.78, 0.73, -0.18], [-0.19, -0.16, 0.42]]}, {"site": "H3", "mean": 0.6, "tensor": [[0.5, 0.18, 0.03], [0.23, 0.99, 0.09], [0.05, 0.12, 0.29]]}, {"site": "H4", "mean": 0.6, "tensor": [[0.53, -0.08, 0.19], [-0.09, 0.31, -0.15], [0.22, -0.13, 0.96]]}, {"site": "H5", "mean": 0.51, "tensor": [[0.33, 0, -0.15], [0.01, 0.43, -0.09], [-0.09, -0.08, 0.75]]}, {"site": "H6", "mean": 0.58, "tensor": [[0.64, -0.01, 0.36], [-0.16, 0.35, -0.15], [0.52, -0.04, 0.75]]}, {"site": "S", "mean": 4.06, "tensor": [[5.04, 0, -0.05], [-0.12, 3.52, 0.24], [0.01, 0.06, 3.61]]}, {"site": "O1", "mean": -1.22, "tensor": [[-0.73, 0.07, -0.11], [0.13, -0.81, 0.02], [-0.04, -0.23, -2.14]]}, {"site": "O2", "mean": -1.39, "tensor": [[-1.32, -0.08, 0.14], [-0.08, -1.72, 0.04], [0.26, 0.08, -1.14]]}, {"site": "O3", "mean": -1.6, "tensor": [[-1.24, -0.01, -0.09], [-0.1, -2.01, 1.03], [-0.04, 1.02, -1.57]]}, {"site": "O4", "mean": -1.93, "tensor": [[-3.57, 0.02, -0.79], [0, -0.87, 0.2], [-0.53, 0.24, -1.36]]}, {"site": "O5", "mean": -1.23, "tensor": [[-1.25, 0.06, 0.08], [0.02, -1.02, -0.18], [0.02, -0.28, -1.41]]}, {"site": "O6", "mean": -1.11, "tensor": [[-1.08, -0.14, -0.05], [-0.31, -1.14, 0.08], [-0.18, 0.13, -1.11]]}, {"site": "O7", "mean": -1.91, "tensor": [[-3.67, 0.08, 0.85], [-0.05, -0.87, -0.11], [0.6, -0.23, -1.2]]}, {"site": "O8", "mean": -1.53, "tensor": [[-1.24, 0.12, 0.03], [0.02, -2.29, 0.15], [0, 0.27, -1.05]]}, {"site": "O9", "mean": -1.54, "tensor": [[-1.25, 0.15, 0.19], [0.09, -1.33, -0.7], [0.12, -0.63, -2.03]]}], "infrared_active_frequencies_cm-1": [32, 40, 45, 52, 53, 56, 62, 75, 88, 92, 102, 105, 116, 117, 128, 141, 145, 145, 155, 166, 168, 181, 182, 185, 191, 193, 196, 201, 204, 245, 250, 251, 264, 272, 275, 289, 290, 296, 299, 313, 317, 366, 368, 389, 391, 432, 434, 444, 446, 452, 456, 483, 489, 536, 545, 563, 568, 577, 590, 607, 611, 616, 634, 665, 671, 701, 711, 723, 723, 733, 742, 826, 826, 878, 913, 954, 954, 962, 967, 998, 999, 1006, 1006, 1124, 1129, 1198, 1225, 1629, 1632, 1655, 1662, 1673, 1678, 3044, 3054, 3383, 3396, 3493, 3495, 3510, 3518, 3566, 3573, 3672, 3672], "permittivity_that_each_adds": [0.0, 0.01, 0.09, 1.05, 0.67, 0.01, 0.76, 0.05, 0.11, 0.0, 0.01, 0.07, 0.0, 0.06, 0.06, 0.01, 0.0, 0.01, 0.0, 0.05, 0.06, 0.01, 0.01, 0.05, 0.02, 0.02, 0.18, 0.02, 0.0, 0.01, 0.02, 0.09, 0.06, 0.03, 0.0, 0.67, 0.0, 0.01, 0.0, 0.07, 0.0, 0.29, 0.0, 0.02, 0.0, 0.03, 0.01, 0.02, 0.01, 0.0, 0.05, 0.0, 0.0, 0.01, 0.01, 0.06, 0.02, 0.01, 0.0, 0.01, 0.0, 0.02, 0.04, 0.0, 0.01, 0.01, 0.03, 0.0, 0.03, 0.04, 0.01, 0.0, 0.03, 0.04, 0.06, 0.0, 0.14, 0.02, 0.0, 0.01, 0.0, 0.0, 0.01, 0.02, 0.04, 0.04, 0.01, 0.0, 0.0, 0.0, 0.0, 0.01, 0.0, 0.01, 0.02, 0.01, 0.01, 0.0, 0.01, 0.01, 0.01, 0.0, 0.0, 0.0, 0.0], "other_optical_frequencies_cm-1": [], "highest_polar_longitudinal_frequency_cm-1": 3682}, "structure": {"cell": {"a": 6.212, "b": 9.797, "c": 6.703, "beta": 107.99}, "sites": [["Tl", "2a", 0.1794, -0.0034, 0.1784], ["V", "2a", 0.123, 0.3418, 0.3765], ["H", "2a", 0.0266, 0.1083, 0.6489], ["H", "2a", 0.1906, 0.613, 0.2675], ["H", "2a", 0.2794, 0.5499, 0.6921], ["H", "2a", 0.3252, 0.4161, 0.8177], ["H", "2a", 0.3897, 0.6881, 0.076], ["H", "2a", 0.4694, 0.1968, 0.6903], ["S", "2a", 0.4141, 0.847, 0.7346], ["O", "2a", 0.0449, 0.2895, 0.137], ["O", "2a", 0.0681, 0.5538, 0.2881], ["O", "2a", 0.1821, 0.2006, 0.5164], ["O", "2a", 0.1787, 0.8725, 0.5882], ["O", "2a", 0.2258, 0.4559, 0.6887], ["O", "2a", 0.3777, 0.7097, 0.2134], ["O", "2a", 0.4402, 0.3886, 0.3977], ["O", "2a", 0.4419, 0.7019, 0.7885], ["O", "2a", 0.4609, 0.9341, 0.9186]], "relaxed_in": "r²SCAN", "starting_structure": "a calculated one from the Materials Project"}, "ground_state": {"method": "r²SCAN", "program": "dft", "energy_above_hull_meV_per_atom": 1, "magnetic_order": "none"}, "notes_on_the_results": {"notes": ["Of the 5.64 that the ions add to the mean permittivity, 1.05 comes from the vibration at 52 cm⁻¹ (kinetic energy 53% Tl and 30% O), 0.76 from that at 62 cm⁻¹ (52% Tl, 30% O and 12% V) and 0.67 from that at 53 cm⁻¹ (57% Tl and 26% O). The polar vibrations' mean frequency, weighted by what each adds and taken over inverse squares, is 78 cm⁻¹.", "The lowest optical vibration's kinetic energy is 81% Tl and 12% O, and the highest one's 94% H."]}, "run_times": {"this_property": ["r²SCAN DFPT Γ-point phonons, permittivity and Born charges with their ground state (36 atoms, 24 k-points, further k-points of its own for the field's response): 3.7 min on 16 vCPUs (Intel Xeon)."]}}